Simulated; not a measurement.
{"formula": "Y6Mg23Rh", "space_group": "Fm-3m", "property": "optical response and colour of a metal", "method": {"name": "r²SCAN", "program": "dft", "known_error": "In our tests on 21 metals, its reflectance near 633 nm missed the measured one by 4 percentage points in the median, but by 19 to 28 in copper, TiN and AuAl₂, and in an earlier test by 38 in VN."}, "notes": ["The spectrum is that of independent particles, without local fields or spin–orbit coupling. The free electrons' damping isn't calculated, but taken as 0.1 eV. The transitions between bands are smeared by 0.1 eV, and their lifetimes, which would smooth peaks and dips, are left out.", "A reflectance is a flat surface's at normal incidence, and the colour is that of its mirror reflection in daylight. They and ε are means over polarisations. The film is free-standing and has that mean ε, and the sunlight is AM1.5G. The sphere is far smaller than the wavelength, and a value for a range is a mean over photon energy.", "The lowest plasmon is taken as the first energy at which ε₁ rises through zero with an ε₂ under 2, or under 5 if that zero is sharp. The strongest peak of energy loss can lie far higher. Over 8 eV ε₁ often grazes zero, so the plasmon can be many eV wide, and another zero could have counted. Its energy hasn't been tested against measurement."], "values": {"unscreened_plasma_energy_of_free_electrons_eV": 2.29, "lowest_plasmon_eV": 11.33, "interband_onset_eV": null, "reflectance_percent": {"450 nm": 69, "550 nm": 70, "633 nm": 69, "650 nm": 68}, "permittivity_at_633_nm": {"ε1": -13, "ε2": 19}, "interband_ε2": {"0.5 eV": 114, "0.75 eV": 77, "1 eV": 53, "1.25 eV": 46, "1.5 eV": 25, "2 eV": 19, "3 eV": 8.3, "5 eV": 2.7}, "plasmonic_quality_−ε1/ε2_at_633_nm": 0.68, "colour_CIELAB": {"L*": 87, "a*": 0, "b*": 0, "C*": 1}, "sunlight_absorbed_by_an_opaque_piece_percent": 28, "daylight_through_a_10_nm_film_percent": 24, "absorption_of_a_small_sphere_in_water_um2_per_um3": {"400 to 700 nm": 16, "700 to 1350 nm": 3.4}, "mean_interband_ε2_from_800_to_2500_nm": 60}, "structure": {"cell": {"a": 14.299}, "sites": [["Y", "24e", 0.3065, 0, 0], ["Mg", "4a", 0, 0, 0], ["Mg", "24d", 0, 0.25, 0.25], ["Mg", "32f", 0.1204, 0.1204, 0.1204], ["Mg", "32f", 0.3298, 0.3298, 0.3298], ["Rh", "4b", 0.5, 0.5, 0.5]], "relaxed_in": "r²SCAN", "starting_structure": "a guess, made by putting other elements into another crystal's structure, and relaxing or resizing it with learned potentials"}, "ground_state": {"method": "r²SCAN", "program": "dft", "energy_above_hull_meV_per_atom": 0, "magnetic_order": "none"}, "notes_on_the_results": {"notes": ["With the transitions between bands, the lowest plasmon lies at 11.33 eV, where the mean ε₁ rises through zero and ε₂, with the free electrons' part, is 0.18.", "The mean ε₂ of the transitions between bands is already over 1 at 0.3 eV, the lowest energy that is looked at, so no onset is given. A clear window, in which it stays under 1 just above the plasmon, is looked for only where the plasmon lies under 5 eV.", "The absorption of a small sphere of it in water has no strong, clear peak between 0.5 and 5 eV, but rises to 192 μm² per μm³ by 5 eV. The sphere's plasmon needs ε₁ near −3.5 and a small ε₂."]}, "run_times": {"this_property": ["r²SCAN single point with independent-particle optics (30 atoms, 5×5×5 k-mesh, 394 bands, k·p interpolation between the k-points): 1.9 min on 16 vCPUs (Intel Xeon)."]}}